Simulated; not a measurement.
{"formula": "AlTi3N4", "space_group": "Pm-3m", "property": "a calculation that gave no result", "of": {"calculation": "a search for hops in a learned potential", "settings": {"ion": "N", "by": "interstitial"}}, "method": {"name": "a search for hops in a learned potential, for the crystal as relaxed in r²SCAN", "program": "UPET 0.3.1, and the DFT code"}, "structure": {"cell": {"a": 4.201}, "sites": [["Al", "1a", 0, 0, 0], ["Ti", "3c", 0, 0.5, 0.5], ["N", "1b", 0.5, 0.5, 0.5], ["N", "3d", 0.5, 0, 0]], "relaxed_in": "r²SCAN", "starting_structure": "an ordered model of a disordered alloy, made by putting other elements into a structure from the Materials Project or the Crystallography Open Database and relaxing it with the learned potential PET-OMat"}, "ground_state": {"method": "r²SCAN", "program": "dft", "energy_above_hull_meV_per_atom": 169, "magnetic_order": "none"}, "notes_on_the_results": {"notes": ["No barrier is given for interstitial N, since the search in the learned potential failed to reach the saddle of a hop that may decide the barrier, and a second search, in PET-OMat, gave no sound path either. So DFT had no sound path to calculate. The search ran in the learned potential PET-MAD, in a supercell of 64 atoms that repeats every 8.4 Å, with the crystal's lattice held. The interstitial is at (0.00, 0.09, 0.36), with 1 Al at 1.79 Å, 3 Ti at 1.96 to 2.13 Å and 1 N at 1.37 Å. Halfway along, and roughly relaxed by the potential in the smaller cell, one hop whose saddle wasn't reached lies at 0.67 eV. The search broke down there, so that is no result. Its band had its highest image at 41.29 eV when given up, which is no result either. The search was then repeated with PET-OMat as the potential. As the potential relaxes them, without DFT, the hops that it followed to a saddle cross the crystal in all three directions at 2.26 eV, which is at best an upper limit. That figure doesn't count as a value. As the potential relaxes it, a form of the interstitial has equivalent places 0.7 Å apart, which the search counts as one. No saddle was sought for the step between them, so if the path needs that step, the barrier may be higher. Halfway along, and roughly relaxed by the potential in the smaller cell, one hop whose saddle wasn't reached lies at 0.01 eV. The search broke down there, so that is no result. Every barrier, place, length and energy here, but the perfect crystal's, comes from structures that the learned potential relaxed and DFT didn't. Fixed settings of the search for hops, unless a run says otherwise: BFGS relaxes the defect's forms to 0.015 eV/Å or for 150 steps, whichever comes first. A band starts with 5 to 9 images between its ends, and has springs of 1 eV/Å² and the improved tangent. FIRE moves it to 0.3 eV/Å or for 25 steps, and then, with its top image climbing and looser limits for the others, to 0.04 eV/Å or for 80 steps. A band that passes a resting place is split there. A top image that hasn't settled is then moved on its own, by BFGS. A hop is given up if its ends relax to other places, if over 0.12 eV/Å is left on its top image, or if an atom jumps over 2.2 Å between images. In a larger cell BFGS relaxes each form and saddle to 0.01 eV/Å or for 110 steps, with a saddle kept from moving along its band. Any band still running 120 minutes into the search is stopped, and so is any relaxation at 180 minutes. Within one search, any second potential only recalculates the energies, with no atom moved, and its figures aren't given here."]}, "run_times": {"this_calculation": ["The learned potential PET-MAD, relaxations and nudged elastic bands for an interstitial's hops (65 atoms, minima and saddles relaxed again with 257 atoms): 27 min on 16 vCPUs (AMD EPYC).", "The learned potential PET-OMat, relaxations and nudged elastic bands for an interstitial's hops (65 atoms, at least 3 paths, minima and saddles relaxed again with 257 atoms): 12 min on 16 vCPUs (Intel Xeon).", "Together these used 10 vCPU-hours."]}}